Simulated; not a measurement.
{"formula": "RaZn2O3", "space_group": "I4/mmm", "property": "spin–orbit splittings at the band edges", "method": {"name": "r²SCAN with spin–orbit coupling", "program": "dft", "known_error": "In our tests on 11 semiconductors with no atom heavier than tellurium, r²SCAN's split-off energies were typically 5% under the measured ones (in Carrier and Wei, arXiv:cond-mat/0403409), while its gaps are usually too narrow, and its spin splittings have had only one test against measurement (Sakano et al., arXiv:1205.3005)."}, "notes": ["The bands, and so the gap, were made self-consistent with spin–orbit coupling, with no atom moved.", "The crystal has an inversion, which with time reversal keeps every level twofold, so no band's spins are split.", "Coordinates of k are in the reciprocal axes of the conventional cell.", "The remaining notes are on the crystal's structure and ground state.", "Nearly all the compounds of Ra from which the hull is built are copies of like elements' compounds, so a missing competing phase is likelier than usual.", "The gap of an oxide of Zn, Cd, In or tetravalent Sn in r²SCAN is often half the real one."], "values": {"r²SCAN_gap_without_the_coupling_eV": 1.67, "r²SCAN_gap_with_the_coupling_eV": 1.67, "valence_top_at": "zone-boundary point k = (0.5, 0.5, 0)", "conduction_bottom_at": "Γ", "valence_spin_splitting_meV": 0, "valence_spin_splitting_coefficient_α_eV_Å": 0, "conduction_spin_splitting_meV": 0, "conduction_spin_splitting_coefficient_α_eV_Å": 0}, "structure": {"cell": {"a": 3.989, "c": 10.444}, "sites": [["Ra", "2a", 0, 0, 0], ["Zn", "4e", 0, 0, 0.3101], ["O", "2b", 0, 0, 0.5], ["O", "4d", 0, 0.5, 0.25]], "relaxed_in": "r²SCAN", "starting_structure": "a guess, made by putting other elements into another crystal's structure, with its cell estimated from like compounds, by learned potentials and a fit to DFT's volumes"}, "ground_state": {"method": "r²SCAN", "program": "dft", "energy_above_hull_meV_per_atom": 44, "magnetic_order": "none"}, "notes_on_the_results": {"notes": ["Without the coupling, neither edge is a threefold level that lies clear of the other bands, so no split-off energy is given."]}, "run_times": {"this_property": ["r²SCAN+SOC single point with band energies (6 atoms, 128 k-points, with a search for the band edges over many further k-points): 22 s on 16 vCPUs (Intel Xeon)."]}}